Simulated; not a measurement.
{"formula": "Ca2YBiO6", "space_group": "R3", "property": "band gap under pressure", "method": {"name": "r²SCAN, from cells of slightly less and more volume with the shape and atoms relaxed, at 0 K", "program": "dft", "known_error": "In our tests of r²SCAN on nine mostly stiff crystals without moments, the gap's dE/d ln V was on average 1.0 eV from the measured one and its dE/dP 7 meV per GPa, though a soft crystal's error per GPa can be many times that."}, "notes": ["The slopes leave out spin–orbit coupling, which can change them.", "The remaining notes are on the crystal's structure and ground state.", "The gap in r²SCAN is typically 20 to 30% too narrow, by our tests."], "structure": {"cell": {"a": 5.77, "c": 14.835}, "sites": [["Ca", "3a", 0, 0, 0], ["Ca", "3a", 0, 0, 0.4981], ["Y", "3a", 0, 0, 0.2212], ["Bi", "3a", 0, 0, 0.7152], ["O", "9b", 0.0594, 0.3415, 0.7849], ["O", "9b", 0.0678, 0.7001, 0.2893]], "relaxed_in": "r²SCAN", "starting_structure": "a calculated one from the Alexandria database"}, "values": {"gap_slope_with_pressure_meV_per_GPa": 52.3, "gap_slope_with_log_volume_eV": -6.59, "least_direct_gap_slope_with_log_volume_eV": -7.05, "hydrostatic_bulk_modulus_GPa": 126}, "ground_state": {"method": "r²SCAN", "program": "dft", "energy_above_hull_meV_per_atom": 0, "band_gap_eV": 2.78, "band_gap_with_spin_orbit_eV": 2.81, "magnetic_order": "none"}, "notes_on_the_results": {"notes": ["With 2% less and more volume (steps of 0.02 in ln V), and the shape and atoms relaxed, the pressure changes by +2.63 and −2.42 GPa, which is a bulk modulus of 126 GPa. Each 1% of volume changes a by 0.25% and c by 0.51%.", "The r²SCAN gap changes by +132 meV when squeezed and by −131 meV when stretched, so dE/d ln V is −6.59 eV and dE/dP is 52.3 meV per GPa.", "The least direct gap changes by +138 meV when squeezed and by −144 meV when stretched, so its dE/d ln V is −7.05 eV and its dE/dP is 55.9 meV per GPa."]}, "run_times": {"this_property": ["r²SCAN relaxation in a fixed cell, 5 runs (10 atoms, 320 k-points): from 10 s (2 steps) to 22 s (5 steps) on 16 vCPUs (AMD EPYC), summing to 71 s.", "r²SCAN single point with band energies, 3 runs (10 atoms, 4×4×4 k-mesh, bands at 44 k-points): 10 to 12 s each on 4 vCPUs (AMD EPYC), summing to 33 s.", "Together these used 21 vCPU-minutes."]}}